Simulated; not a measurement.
{"formula": "ScZrAl2", "space_group": "Pmmm", "property": "plasma frequency and Fermi velocity", "method": {"name": "r²SCAN", "program": "The DFT code and BoltzTraP2 26.3.1", "known_error": "In our tests on 28 metals, its plasma frequencies missed the measured ones by 13% in the median and were mostly too high, most of all in the magnets Fe and FeSn, at 1.7 and 2.6 times the measured."}, "notes": ["BoltzTraP2 interpolated the bands from 570 irreducible k-points. The sums over the Fermi surface are at 300 K, without spin–orbit coupling. The plasma frequency is Drude's, unscreened. All electrons are taken to have one mean free path λ, which isn't calculated. Correlations that make electrons heavier are left out.", "These are the figures of the magnetic order that is given, and can change much with that order."], "caution": "The crystal's structure or ground state is in some doubt; see the notes after the results.", "values": {"plasma_frequency_eV": 3.58, "rms_fermi_velocity_1e5_m_per_s": 3.77, "resistivity_times_mean_free_path_1e-16_ohm_m2": 15.7, "lowest_plasma_frequency_eV": 3.5, "highest_plasma_frequency_eV": 3.63, "resistivity_times_mean_free_path_along_best_axis_1e-16_ohm_m2": 14.8, "resistivity_times_mean_free_path_along_worst_axis_1e-16_ohm_m2": 16.9}, "structure": {"cell": {"a": 3.039, "b": 4.16, "c": 6.102}, "sites": [["Sc", "1a", 0, 0, 0], ["Zr", "1c", 0, 0, 0.5], ["Al", "2t", 0.5, 0.5, 0.2517]], "relaxed_in": "r²SCAN", "starting_structure": "a calculated one from the Alexandria database"}, "ground_state": {"method": "r²SCAN", "program": "dft", "energy_above_hull_meV_per_atom": 43, "magnetic_order": "antiferromagnetic", "kind_of_order_is_decided_in_this_method": false}, "notes_on_the_results": {"notes": ["The plasma frequency is 3.63 eV along b, 3.62 along c and 3.50 along a, with a root mean square of 3.58. On their own k-mesh, these sums have 0.67 states per eV and atom at the Fermi level.", "The resistivity times λ is 14.8 × 10⁻¹⁶ Ω m² along b, 15.7 along a and 16.9 along c, with a harmonic mean of 15.7.", "The remaining notes are on the crystal's structure and ground state.", "The magnetic order is undecided, since the lowest states are too close to rank with confidence. DFT often gives a metal weak moments that the real one lacks, so this one's may not be real."]}, "run_times": {"this_property": ["r²SCAN single point with band energies, 5 runs (8 atoms, 1,344 k-points, spin-polarised): from 19 s (bands at 240 k-points) to 29 s (bands at 570 k-points) on 16 vCPUs, summing to 2.0 min.", "BoltzTraP2, band interpolation and Boltzmann transport, 3 runs (8 atoms): from 5 s (14 bands, 90 irreducible k-points) to 10 s (16 bands, 570 irreducible k-points) on 4 vCPUs (AMD EPYC), summing to 22 s.", "Together these used 33 vCPU-minutes."]}}